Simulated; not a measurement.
{"formula": "CuAu5Bi4", "space_group": "I4", "property": "orbital make-up of the electronic states", "method": {"name": "r²SCAN, with Löwdin's projections of the states", "program": "our DFT code", "known_error": "In our tests on 61 crystals, our DFT code and VASP agreed within 0.05 eV on a centre and 1 point on a share nine times in ten, but another choice of orbitals often changes a share by 10 to 60% of itself, and typically moves a centre by 0.1 eV, or by 0.3 for an early metal's d and 0.7 for a metal's p."}, "notes": ["Our DFT code projects the states on free atoms' orbitals, made orthogonal by Löwdin's method, and our own script averages over energy, so counts and shares are approximate.", "A shell's centre is the mean energy of the middle 80% of its filled states, over all its element's atoms, and its marks are the means around their 10% and 90% points. Its count includes its share of the bonds, so a formally empty shell has one too.", "Energies are from the Fermi level, and states are counted down to −12 eV, or −17 for Bi 6s and Bi 6p. A shell may have gaps between its marks, so its centre is a mean and needn't be a level. Weight in a distant band can pull a mark far out, and the centre too.", "Densities of states are of both spins, and are converged to about 5%, except beside narrow peaks and in dips. Those at the Fermi level are averaged over about 0.1 eV, so beside a steep edge they take in its tail.", "The rest of the states lies in shells that aren't named, such as most elements' outer s, or in no orbital, as between the atoms. Most metals' empty p shells aren't projected on, so their neighbours' counts and shares take in part of that weight.", "These states are calculated without spin–orbit coupling, which would split Au 5d and Bi 6p."], "structure": {"cell": {"a": 8.662, "c": 6.038}, "sites": [["Cu", "2a", 0, 0, 0], ["Au", "2a", 0, 0, 0.4482], ["Au", "8c", 0.0704, 0.7602, 0.746], ["Bi", "8c", 0.0536, 0.7027, 0.2281]], "relaxed_in": "r²SCAN", "starting_structure": "a calculated one from the Alexandria database"}, "values": {"filled_shells": {"Cu 3d": {"electrons_per_atom": 9.8, "centre_eV": -2.79, "lower_mark_eV": -4.6, "upper_mark_eV": -2.2}, "Au 5d": {"electrons_per_atom": 9.7, "centre_eV": -4.67, "lower_mark_eV": -6.1, "upper_mark_eV": -3.1}, "Bi 6s": {"electrons_per_atom": 1.9, "centre_eV": -11.04, "lower_mark_eV": -12.5, "upper_mark_eV": -4.4}, "Bi 6p": {"electrons_per_atom": 3.2, "centre_eV": -3.34, "lower_mark_eV": -6.5, "upper_mark_eV": -0.5}}, "states_at_the_fermi_level_per_eV_per_atom": 0.43, "mean_states_per_eV_per_atom_in_ranges_from_the_fermi_level": {"−1.5 to 0 eV": 0.42, "−0.3 to 0 eV": 0.4, "0 to 0.3 eV": 0.45, "0 to 1.5 eV": 0.4}, "shares_at_the_fermi_level_percent": {"Bi 6p": 62, "Au 5d": 13, "Cu 3d": 3, "Bi 6s": 2, "the rest": 20}, "states_at_the_fermi_level_per_eV_per_atom_of_its_element": {"Cu 3d": 0.13, "Au 5d": 0.11, "Bi 6s": 0.022, "Bi 6p": 0.67}}, "ground_state": {"method": "r²SCAN", "program": "our DFT code", "energy_above_hull_meV_per_atom": 54, "magnetic_order": "none"}, "notes_on_the_results": {"notes": ["Within 1.5 eV of the Fermi level the density of states, per eV and atom and averaged over about 0.1 eV, is highest (0.50) at −0.75 eV. Within 1.5 eV of the Fermi level it is lowest (0.34) at +1.35 eV."]}, "run_times": {"this_property": ["Our DFT code, r²SCAN single point with density of states (10 atoms, 7×7×7 k-mesh, 13×13×13 k-mesh for the density of states): 74 s on 16 vCPUs (AMD EPYC)."]}}